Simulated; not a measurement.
{"formula": "GdNiSb", "space_group": "F-43m", "property": "relaxed structure and formation energy", "method": {"name": "r²SCAN", "program": "dft", "known_error": "On compounds other than oxides and halides in our tests, it missed measured formation enthalpies by 0.06 eV per atom and volumes by 1.6% on average. Its competing phases and elements may have used one too. Put on one zero, their energies agreed within 0.13 meV per atom in nine of ten, but about one magnetic run in fifty ended in another state."}, "notes": ["A learned potential took the relaxation's first steps, and DFT finished it. No distortion of lower symmetry was looked for, except any that an order of spins or orbitals brings, so the crystal may be unstable against one.", "The values with spin–orbit coupling rest on a further run, with no atom moved and the spins started along c. All the others leave it out.", "The hull is built from a list of measured and predicted phases of these elements, in the same method. Most of those were relaxed by a learned potential and then loosely by DFT, which in a few left the potential's cell as it was.", "In our tests the cohesive energies of 22 transition metals missed by 0.4 eV per atom on average, and a compound carries its elements' errors in proportion.", "Its gap is called direct or indirect in the zone of the magnetic cell, which is twice as large as the crystal's primitive cell and folds its bands.", "r²SCAN can choose the wrong magnetic order, or give one to a crystal that really has none."], "caution": "Some of these results are doubtful; see the notes after them.", "structure": {"cell": {"a": 6.374}, "sites": [["Gd", "4a", 0, 0, 0], ["Ni", "4c", 0.25, 0.25, 0.25], ["Sb", "4b", 0.5, 0.5, 0.5]], "relaxed_in": "r²SCAN", "before_relaxation": {"source": "a calculated one from the Materials Project", "space_group": "F-43m", "cell": {"a": 6.375}, "sites": [["Gd", "4a", 0, 0, 0], ["Ni", "4c", 0.25, 0.25, 0.25], ["Sb", "4b", 0.5, 0.5, 0.5]]}}, "values": {"formation_energy_eV_per_atom": -0.946, "energy_above_hull_meV_per_atom": 0, "cohesive_energy_eV_per_atom": 4.69, "band_gap_eV": 0.45, "gap_is_direct": false, "least_direct_gap_eV": 1.11, "density_g_per_cm3": 8.66, "volume_Å3_per_atom": 21.58, "magnetic_order": "antiferromagnetic", "kind_of_order_is_decided_in_this_method": true, "net_moment_μB_per_formula_unit": 0.0, "formation_energy_with_spin_orbit_eV_per_atom": -0.946, "band_gap_with_spin_orbit_eV": 0.42, "dimensions_of_bonding": 3, "is_polar": false, "nearest_neighbours_Å": {"Gd–Ni": 2.76, "Ni–Sb": 2.76}, "neighbours": {"Gd": "4 Ni at 2.76 Å and 6 Sb at 3.19 Å", "Ni": "4 Gd at 2.76 Å and 4 Sb at 2.76 Å", "Sb": "4 Ni at 2.76 Å and 6 Gd at 3.19 Å"}, "lowest_mixture_of_other_formulas": [{"formula": "GdSb", "space_group": "Fm-3m", "share_of_atoms": 0.667, "formation_energy_eV_per_atom": -1.351, "structure_is_from": "the Materials Project"}, {"formula": "Ni", "share_of_atoms": 0.333}], "energy_above_that_mixture_meV_per_atom": -45}, "notes_on_the_results": {"notes": ["The formation energy is relative to ferromagnetic hcp Gd, ferromagnetic fcc Ni and rhombohedral Sb.", "Learned potentials relaxed some other structures of this formula and put them higher, and DFT didn't calculate them, so one may still be lower. The nearest are in space groups P6_3mc and P6_3/mmc, and are estimated to lie about 55 and 55 meV per atom higher.", "The relaxed crystal is itself among the listed phases, one from the Materials Project, and the Materials Project or the COD lists a sample in its space group.", "Without spin–orbit coupling, a narrow gap in r²SCAN of a compound of Sb, Te, Hg or Tl can be too wide as well as too narrow."]}, "run_times": {"relaxation_and_ground_state": ["r²SCAN single point, 10 runs (spin-polarised): from 5 s (3 atoms, 5×5×5 k-mesh) to 32 s (12 atoms, 128 k-points, light settings) on 4 vCPUs (AMD EPYC), summing to 2.1 min.", "r²SCAN relaxation (3 atoms, 7×7×7 k-mesh, spin-polarised, 3 steps): 10 s on 4 vCPUs (AMD EPYC).", "r²SCAN single point with band energies, 2 runs (6 atoms, 256 k-points, spin-polarised): 16 s (bands at 9 k-points) and 29 s (bands at 98 k-points) on 4 vCPUs (AMD EPYC).", "r²SCAN+SOC single point with band energies (6 atoms, 108 k-points, bands at 12 k-points): 4.6 min on 4 vCPUs (AMD EPYC).", "Together these used 31 vCPU-minutes."]}}